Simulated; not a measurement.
{"formula": "Na(C2H5O2N)(NO3)", "space_group": "Cc", "property": "Seebeck coefficient against doping and temperature", "of": {"carriers": "electrons"}, "method": {"name": "Boltzmann equation at a constant relaxation time, on r²SCAN's bands with spin–orbit coupling", "program": "The DFT code and BoltzTraP2 26.3.1", "known_error": "In our only tests with gaps over 1 eV in r²SCAN, on three oxides and TiCoSb, whose gaps reach 2.2 eV, it fell short of all 14 measured coefficients, typically by a third."}, "notes": ["BoltzTraP2 interpolated the bands from 96 k-points that symmetry leaves distinct, and misses further points near the edges by about 1 meV.", "Each mass is that of one parabolic band with as many electrons and the same conductivity or Seebeck coefficient.", "The values without an axis are for grains of all orientations side by side. In so low a symmetry the axes are the conductivity's principal ones, which are found anew at each doping and temperature.", "While one sign of carrier conducts, the coefficient depends on how the relaxation time changes with energy, and not on its length. The second set of values has scattering in proportion to the density of states, which in doped crystals missed measurements by more, nearly always falling short, and sometimes had the wrong sign.", "The highest power factor is sought among the dopings of 10¹⁷ to 10²¹ per cm³ that give the coefficient the carriers' own sign, and leave the Fermi level within 0.5 eV of the gap.", "Doping only moves the Fermi level in the static crystal's bands, which is crude at 10²¹ per cm³. Phonon drag and polarons are left out, and whether the crystal can be so doped or so heated isn't calculated.", "The remaining notes are on the crystal's structure and ground state.", "The gap in r²SCAN is typically 20 to 30% too narrow, by our tests."], "caution": "Some of these results are doubtful; see the notes after them.", "structure": {"cell": {"a": 14.257, "b": 5.23, "c": 9.041, "beta": 119.05}, "sites": [["Na", "4a", 0, 0.2454, 0], ["C", "4a", 0.2216, 0.3073, 0.7894], ["C", "4a", 0.2416, 0.4084, 0.2853], ["O", "4a", 0.0083, 0.0333, 0.277], ["O", "4a", 0.1835, 0.2959, 0.1479], ["O", "4a", 0.3158, 0.3088, 0.4169], ["O", "4a", 0.4831, 0.2378, 0.9551], ["O", "4a", 0.4901, 0.0542, 0.7456], ["N", "4a", 0.2855, 0.1978, 0.9607], ["N", "4a", 0.4938, 0.2529, 0.8253], ["H", "4a", 0.1369, 0.271, 0.7438], ["H", "4a", 0.2436, 0.2099, 0.7039], ["H", "4a", 0.2473, 0.2233, 0.0324], ["H", "4a", 0.2989, 0.0034, 0.9513], ["H", "4a", 0.3584, 0.2875, 1.0208]], "relaxed_in": "r²SCAN", "starting_structure": "a measured one from the Crystallography Open Database"}, "values": {"net_doping_per_cm3": [1e+18, 1e+19, 1e+20, 1e+21], "seebeck_coefficient_microvolt_per_K": {"300 K": [-697, -498, -301, -112], "600 K": [-753, -555, -356, -158], "900 K": [-776, -578, -379, -177]}, "seebeck_coefficient_with_scattering_by_density_of_states_microvolt_per_K": {"300 K": [-660, -462, -266, -86], "600 K": [-724, -526, -328, -130], "900 K": [-753, -554, -356, -154]}, "seebeck_coefficient_by_axis_microvolt_per_K": {"best conducting": {"300 K": [-703, -504, -307, -119], "600 K": [-759, -560, -362, -163], "900 K": [-780, -581, -383, -180]}, "second": {"300 K": [-688, -490, -292, -105], "600 K": [-747, -548, -350, -152], "900 K": [-772, -573, -375, -173]}, "third": {"300 K": [-698, -500, -301, -101], "600 K": [-745, -547, -348, -147], "900 K": [-769, -570, -371, -170]}}, "conductivity_over_relaxation_time_1e18_per_ohm_m_s": {"300 K": [0.0054, 0.054, 0.54, 4.6], "600 K": [0.0039, 0.039, 0.38, 3.4], "900 K": [0.0028, 0.028, 0.27, 2.4]}, "conductivity_over_relaxation_time_by_axis_1e18_per_ohm_m_s": {"best conducting": {"300 K": [0.0086, 0.086, 0.85, 7.6], "600 K": [0.0064, 0.064, 0.64, 5.7], "900 K": [0.0047, 0.047, 0.46, 4.2]}, "second": {"300 K": [0.006, 0.06, 0.59, 4.9], "600 K": [0.004, 0.04, 0.4, 3.4], "900 K": [0.0028, 0.028, 0.28, 2.4]}, "third": {"300 K": [0.0017, 0.017, 0.17, 1.4], "600 K": [0.0012, 0.012, 0.12, 0.98], "900 K": [0.0008, 0.008, 0.079, 0.69]}}, "fermi_level_above_the_conduction_band_bottom_eV": {"300 K": [-0.15, -0.09, -0.03, 0.05], "600 K": [-0.36, -0.24, -0.12, 0.01], "900 K": [-0.59, -0.41, -0.23, -0.04]}, "conductivity_mass_in_electron_masses": {"300 K": [5.2, 5.2, 5.3, 6.1], "600 K": [7.3, 7.3, 7.4, 8.4], "900 K": [10, 10, 10, 12]}, "seebeck_mass_in_electron_masses": {"300 K": [4.8, 4.8, 4.8, 4.1], "600 K": [3.7, 3.7, 3.7, 3.3], "900 K": [3.0, 3.0, 2.9, 2.6]}, "highest_power_factor_over_relaxation_time_1e10_W_per_m_K2_s": {"300 K": 7.0, "600 K": 8.8, "900 K": 7.7}, "doping_at_that_power_factor_per_cm3": {"300 K": 4e+20, "600 K": 7e+20, "900 K": 8e+20}, "seebeck_coefficient_at_that_power_factor_microvolt_per_K": {"300 K": -176, "600 K": -191, "900 K": -201}, "gap_of_these_bands_eV": 3.88}, "ground_state": {"method": "r²SCAN", "program": "dft", "energy_above_hull_meV_per_atom": 343, "magnetic_order": "none"}, "notes_on_the_results": {"notes": ["The electrons are so heavy that they may hop rather than move in bands, which the calculation assumes.", "The bands have a gap of 3.88 eV, against a gap of 3.88 eV without spin–orbit coupling.", "Within 0.3 eV of their bottom, the conduction bands have minima at the zone-boundary point k = (1, 0, 0) (one valley) and at the zone-boundary point k = (1, 0, −0.5) (one valley, 0.10 eV higher). Here k is in the reciprocal axes of the conventional cell. Valleys with a barrier of under 15 meV between them count as one."]}, "run_times": {"this_property": ["r²SCAN+SOC single point with band energies, 2 runs (30 atoms, 36 k-points): 32 s (bands at 43 k-points) and 55 s (bands at 81 k-points) on 16 vCPUs (AMD EPYC).", "BoltzTraP2, band interpolation and Boltzmann transport (30 atoms, 16 bands, 96 irreducible k-points): 5 s on 4 vCPUs (Intel Xeon).", "BoltzTraP2, band interpolation and search for valleys (30 atoms, 16 bands, 96 irreducible k-points): 2 s on 4 vCPUs (Intel Xeon).", "Together these used 24 vCPU-minutes."]}}